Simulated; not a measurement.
{"formula": "YTa7O19", "space_group": "P-6c2", "property": "lattice thermal conductivity", "of": {"temperature_K": 300}, "method": {"name": "the phonons' Boltzmann equation with three-phonon, four-phonon and isotope scattering, and wave-like tunnelling between branches, on forces from r²SCAN", "program": "The DFT code, phono3py 4.13 and FourPhonon 1.3, with our own scripts for the force constants", "known_error": "In our test of r²SCAN near 300 K on 7 crystals with such strongly damped phonons, it was typically a factor of 1.4 from the measured value, and mostly too low."}, "notes": ["The crystal is taken as perfectly ordered, and any mixing of its elements on one kind of site, as in a solid solution, would usually lower the conductivity, and greatly if their masses differ widely.", "The conductivity is a mean over directions, for the perfect lattice as it is at 0 K, whether or not that survives to this temperature.", "The force constants were fitted to the forces in 26 randomly displaced supercells, with Born charges found by perturbation theory with r²SCAN.", "The strongest bonds set the cubic forces' share, which says little of a loosely held atom.", "The carriers' medians are weighted by the heat that each mode carries, and that of the free path needn't be the product of the other two. These medians follow whichever modes still carry the heat, so more scattering can raise them.", "The carriers' speed along a direction is only its part that way, and the figures that name no direction are of the mean.", "Branches are counted from the lowest at each wavevector.", "The phonons' mesh has 75 wavevectors, and a listed mode's share of the heat is that of all its equivalent wavevectors together. The modes nearest Γ also stand for the longer waves that the mesh misses, so their shares, and those of the lowest frequencies, depend on the mesh. The four-phonon rates are sampled at random, so the lifetime and share of a mode that is scattered mostly that way can be far off.", "Tunnelling between branches is in the conductivity, and is left out of the shares of the heat and of the medians.", "An element's sites are numbered in the order in which the structure lists them.", "Wavevectors q are in the reciprocal axes of the conventional cell.", "The values leave out spin–orbit coupling.", "The remaining notes are on the crystal's structure and ground state.", "In a wide-gap oxide of Ti, V, Nb, Ta, Mo or W, the gap in r²SCAN is typically 0 to 15% below the measured edge of absorption, by our tests.", "With spin–orbit coupling a gap in r²SCAN is usually too narrow, so it needn't be nearer the real one than the gap without."], "caution": "Some of these results are doubtful; see the notes after them.", "values": {"conductivity_W_per_m_K": 2.1, "conductivity_by_axis_W_per_m_K": {"a": 1.6, "b": 1.6, "c": 3.3}, "isotopically_pure_conductivity_W_per_m_K": 2.2, "conductivity_in_100_nm_grains_W_per_m_K": 1.7, "conductivity_by_axis_within_one_100_nm_grain_W_per_m_K": {"a": 1.5, "b": 1.5, "c": 2.1}, "frequency_below_which_heat_is_carried_in_100_nm_grains_cm-1": {"50%": 63, "90%": 314}, "percent_of_heat_by_the_lowest_three_branches_in_100_nm_grains": 35, "lattice_thermal_diffusivity_mm2_per_s": 0.86, "isochoric_heat_capacity_MJ_per_m3_K": 2.51, "heat_carriers": {"median_free_path_nm": 12, "median_speed_km_per_s": 2.7, "median_lifetime_ps": 4.3, "percent_of_heat_capacity_that_carries_half_the_heat": 0.4}, "heat_carriers_along_the_best_direction": {"median_speed_km_per_s": 2.9, "median_lifetime_ps": 40, "percent_of_heat_capacity_that_carries_half_the_heat": 0.07}, "heat_carriers_along_the_worst_direction": {"median_speed_km_per_s": 1.8, "median_lifetime_ps": 2.2, "percent_of_heat_capacity_that_carries_half_the_heat": 0.74}, "frequency_below_which_heat_is_carried_cm-1": {"50%": 44, "90%": 212}, "percent_of_heat_by_frequency_cm-1": {"0 to 50": 58, "50 to 100": 19, "100 to 150": 9, "150 to 200": 3, "200 to 250": 2, "250 to 300": 1, "300 to 350": 2, "350 to 400": 1, "over 400": 5}, "percent_of_heat_by_branch": {"1": 21, "2": 23, "3": 6, "4": 4, "5": 8, "6": 1, "7 to 162": 36}, "modes_that_carry_the_most_heat": [{"branch": 1, "at": "q = (0, 0, 1/3)", "equivalent_wavevectors": 2, "frequency_cm-1": 17, "speed_km_per_s": 2.9, "lifetime_ps": 160, "percent_of_heat": 13.2}, {"branch": 2, "at": "q = (0, 0, 1/3)", "equivalent_wavevectors": 2, "frequency_cm-1": 17, "speed_km_per_s": 2.9, "lifetime_ps": 160, "percent_of_heat": 13.2}, {"branch": 2, "at": "q = (1/5, 0, 1/3)", "equivalent_wavevectors": 12, "frequency_cm-1": 44, "speed_km_per_s": 2.8, "lifetime_ps": 7.5, "percent_of_heat": 7.7}, {"branch": 5, "at": "q = (0, 0, 1/3)", "equivalent_wavevectors": 2, "frequency_cm-1": 37, "speed_km_per_s": 6.5, "lifetime_ps": 13, "percent_of_heat": 5.5}, {"branch": 1, "at": "q = (1/5, 0, 1/3)", "equivalent_wavevectors": 12, "frequency_cm-1": 38, "speed_km_per_s": 3.2, "lifetime_ps": 3.6, "percent_of_heat": 5.0}, {"branch": 3, "at": "q = (0, 0, 1/3)", "equivalent_wavevectors": 2, "frequency_cm-1": 32, "speed_km_per_s": 2.5, "lifetime_ps": 40, "percent_of_heat": 3.2}, {"branch": 4, "at": "q = (0, 0, 1/3)", "equivalent_wavevectors": 2, "frequency_cm-1": 32, "speed_km_per_s": 2.5, "lifetime_ps": 40, "percent_of_heat": 3.2}, {"branch": 1, "at": "q = (1/5, 0, 0)", "equivalent_wavevectors": 6, "frequency_cm-1": 35, "speed_km_per_s": 3.5, "lifetime_ps": 2.5, "percent_of_heat": 2.4}], "heat_capacity_weighted_anharmonic_linewidth_percent_of_frequency": 4.5, "cubic_forces_at_classical_thermal_displacements_percent_of_harmonic": 12, "four_phonon_percent_of_heat_carrying_phonons_scattering": 16, "tunnelling_percent_of_conductivity": 34}, "structure": {"cell": {"a": 6.211, "c": 19.904}, "sites": [["Y", "2a", 0, 0, 0], ["Ta", "2c", "1/3", "2/3", 0], ["Ta", "12l", 0.0268, 0.3334, 0.1557], ["O", "4g", 0, 0, 0.1312], ["O", "4h", "1/3", "2/3", 0.1663], ["O", "6k", 0.0447, 0.2899, 0.25], ["O", "12l", 0.0965, 0.378, 0.0559], ["O", "12l", 0.4205, 0.087, 0.6533]], "relaxed_in": "r²SCAN", "starting_structure": "a calculated one from the Materials Project"}, "ground_state": {"method": "r²SCAN", "program": "dft", "energy_above_hull_meV_per_atom": 0, "magnetic_order": "none"}, "notes_on_the_results": {"notes": ["The conductivity would be 23% higher without four-phonon scattering, and unchanged in the relaxation-time approximation.", "The grains' walls are taken to scatter every phonon. The conductivity in grains includes 0.72 W/(m K) of tunnelling, which was calculated again with the walls' scattering added to the modes' widths. The values by axis within one grain include tunnelling.", "Tunnelling isn't calculated again for the mean values without four-phonon scattering and with one isotope of each element, but is held at 0.72 W/(m K).", "By the fitted force constants, the lowest optical mode at Γ is 42 cm⁻¹, moving the atoms mostly perpendicular to c, with 84% of its kinetic energy on Ta (73% on Ta2 and 11% on Ta1) and 11% on O; and the lowest mode of the waves that double the cell, at A, is 25 cm⁻¹, moving the atoms mostly perpendicular to c, with 79% of its kinetic energy on Ta (69% on Ta2 and 10% on Ta1) and 17% on O. Under 40 cm⁻¹ the fit can be off by tens of cm⁻¹, and can hide a weak instability. A mode can be low because its atoms are heavy, so these shares needn't show which atom is held most loosely.", "At 300 K its phonons are strongly damped. Heat then also shifts their frequencies, which is left out, and can change the value by a third or more.", "A separate calculation of its harmonic spectrum, by frozen waves, found no imaginary mode at its own wavevectors.", "The remaining notes are on the crystal's structure and ground state.", "The ground state's band edges weren't searched for again with spin–orbit coupling, so its gap with that may be too wide."]}, "run_times": {"this_property": ["Drawing of randomly displaced supercells: 7 s on 4 vCPUs (Intel Xeon).", "r²SCAN single point, 20 runs: from 64 s (216 atoms, 2 k-points) to 4.7 min (270 atoms, 2 k-points) on 4 vCPUs, summing to 42 min.", "r²SCAN single point, 8 runs: from 22 s (216 atoms, 2 k-points) to 80 s (270 atoms, 3 k-points) on 16 vCPUs, summing to 6.8 min.", "r²SCAN single point (270 atoms, 2 k-points): 4 s on one H100 GPU.", "r²SCAN single point (270 atoms, 3 k-points): 78 s on 16 vCPUs (AMD EPYC).", "r²SCAN DFPT permittivity and Born charges with their ground state (54 atoms, 32 k-points, further k-points of its own for the field's response): 34 s on 16 vCPUs (AMD EPYC).", "phono3py and FourPhonon, phonon Boltzmann transport with three-phonon scattering and randomly sampled four-phonon processes, after a fit of force constants to given forces (54 atoms, 75 three-phonon q-points): 14 min on 16 vCPUs (Intel Xeon).", "Together these used 8.8 vCPU-hours and 4 s of an H100."]}}